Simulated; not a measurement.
{"formula": "Ni4Fe4PdS8", "space_group": "F-43m", "property": "magnetic moments under pressure", "method": {"name": "r²SCAN, from cells of slightly less and more volume with the shape and atoms relaxed, at 0 K", "program": "dft", "known_error": "In our tests of r²SCAN on three strongly magnetic metals, the net moment's fall with pressure was within 12% of the measured one in two of them, but three times too small in YFe₂, and in 29 crystals whose d ln m/d ln V was 1 or more, another meta-GGA found no magnetic order in half, and typically differed by a factor of two in the rest."}, "notes": ["The remaining notes are on the crystal's structure and ground state.", "r²SCAN can give a metal moments that are too large, or that the real one lacks, and can choose the wrong order."], "caution": "The crystal's structure or ground state is in some doubt; see the notes after the results.", "structure": {"cell": {"a": 10.3}, "sites": [["Ni", "16e", 0.3722, 0.3722, 0.3722], ["Fe", "16e", 0.6236, 0.6236, 0.6236], ["Pd", "4a", 0, 0, 0], ["S", "4c", 0.25, 0.25, 0.25], ["S", "4d", 0.75, 0.75, 0.75], ["S", "24f", 0.247, 0, 0]], "relaxed_in": "r²SCAN", "starting_structure": "a calculated one from the Alexandria database"}, "values": {"log_moment_slope_with_log_volume": 0.92, "hydrostatic_bulk_modulus_GPa": 81.2}, "ground_state": {"method": "r²SCAN", "program": "dft", "energy_above_hull_meV_per_atom": 7, "magnetic_order": "antiferromagnetic"}, "notes_on_the_results": {"notes": ["With 2% less and more volume (steps of 0.02 in ln V), and the shape and atoms relaxed, in the same magnetic order, the pressure changes by +1.70 and −1.55 GPa, which is a bulk modulus of 81.2 GPa.", "The integral of the spin density's size, which is 0.86 μB per atom, changes by −1.94% when squeezed and by +1.73% when stretched, so d ln m/d ln V is 0.92.", "The remaining notes are on the crystal's structure and ground state.", "In its magnetic order, a distortion strains the crystal by up to 0.9% and shifts atoms by up to 0.07 Å, which is averaged out in the structure that is given."]}, "run_times": {"this_property": ["r²SCAN relaxation in a fixed cell, 5 runs (17 atoms, 7×7×7 k-mesh, spin-polarised): from 62 s (2 steps) to 1.9 min (5 steps) on 16 vCPUs (AMD EPYC), summing to 7.2 min."]}}